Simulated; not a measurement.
{"formula": "MgIn2Ga9", "space_group": "P4/mmm", "property": "orbital make-up of the electronic states", "method": {"name": "r²SCAN, with Löwdin's projections of the states", "program": "our DFT code", "known_error": "In our tests on 61 crystals, our DFT code and VASP agreed within 0.05 eV on a centre and 1 point on a share nine times in ten, but another choice of orbitals often changes a share by 10 to 60% of itself, and typically moves a centre by 0.1 eV, or by 0.3 for an early metal's d and 0.7 for a metal's p."}, "notes": ["Our DFT code projects the states on free atoms' orbitals, made orthogonal by Löwdin's method, and our own script averages over energy, so counts and shares are approximate.", "A shell's centre is the mean energy of the middle 80% of its filled states, over all its element's atoms, and its marks are the means around their 10% and 90% points. Its count includes its share of the bonds, so a formally empty shell has one too.", "Energies are from the Fermi level, and states are counted down to −17 eV. A shell may have gaps between its marks, so its centre is a mean and needn't be a level. Weight in a distant band can pull a mark far out, and the centre too.", "Densities of states are of both spins, and are converged to about 5%, except beside narrow peaks and in dips. Those at the Fermi level are averaged over about 0.1 eV, so beside a steep edge they take in its tail.", "The rest of the states lies in shells that aren't named, such as most elements' outer s, or in no orbital, as between the atoms. Most metals' empty p shells aren't projected on, so their neighbours' counts and shares take in part of that weight.", "These states are calculated without spin–orbit coupling, which would split In 5p."], "caution": "The crystal's structure or ground state is in some doubt; see the notes after the results.", "structure": {"cell": {"a": 3.945, "c": 15.278}, "sites": [["Mg", "1a", 0, 0, 0], ["In", "2g", 0, 0, 0.2997], ["Ga", "1c", 0.5, 0.5, 0], ["Ga", "2e", 0, 0.5, 0.5], ["Ga", "2h", 0.5, 0.5, 0.3679], ["Ga", "4i", 0, 0.5, 0.145]], "relaxed_in": "r²SCAN", "starting_structure": "a calculated one from the Alexandria database"}, "values": {"filled_shells": {"In 5s": {"electrons_per_atom": 1.2, "centre_eV": -4.43, "lower_mark_eV": -8.6, "upper_mark_eV": -0.9}, "In 5p": {"electrons_per_atom": 1.6, "centre_eV": -3.97, "lower_mark_eV": -8.9, "upper_mark_eV": -0.6}, "Ga 4s": {"electrons_per_atom": 1.2, "centre_eV": -5.54, "lower_mark_eV": -9.8, "upper_mark_eV": -1.4}, "Ga 4p": {"electrons_per_atom": 2.0, "centre_eV": -3.83, "lower_mark_eV": -8.7, "upper_mark_eV": -0.6}}, "states_at_the_fermi_level_per_eV_per_atom": 0.4, "mean_states_per_eV_per_atom_in_ranges_from_the_fermi_level": {"−1.5 to 0 eV": 0.39, "−0.3 to 0 eV": 0.42, "0 to 0.3 eV": 0.4, "0 to 1.5 eV": 0.39}, "shares_at_the_fermi_level_percent": {"Ga 4p": 62, "Ga 4s": 19, "In 5p": 11, "In 5s": 5, "the rest": 4}, "states_at_the_fermi_level_per_eV_per_atom_of_its_element": {"In 5s": 0.12, "In 5p": 0.27, "Ga 4s": 0.1, "Ga 4p": 0.33}}, "ground_state": {"method": "r²SCAN", "program": "our DFT code", "energy_above_hull_meV_per_atom": 120, "magnetic_order": "none"}, "notes_on_the_results": {"notes": ["Within 1.5 eV of the Fermi level the density of states, per eV and atom and averaged over about 0.1 eV, is highest (0.42) at −0.20 eV. Within 1.5 eV of the Fermi level it is lowest (0.35) at −0.90 eV.", "The remaining notes are on the crystal's structure and ground state.", "The crystal's relaxation moved far from the starting structure.", "Started from a learned potential's guess instead, DFT relaxes the crystal into another form, with space group P4/mmm and 19.73 Å³ per atom, which is 12 meV per atom lower, and which the energy above the hull doesn't count."]}, "run_times": {"this_property": ["Our DFT code, r²SCAN single point with density of states (12 atoms, 243 k-points, 1,445-point k-mesh for the density of states): 22 s on 16 vCPUs (Intel Xeon)."]}}